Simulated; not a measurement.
{"reaction": "Hf(NMe2)2(OiPr)2 → Hf(NMe2)2(OiPr) + OiPr", "what": "Loss of OiPr from bis(dimethylamido)diisopropoxohafnium as a radical, in the gas", "ligands": {"NMe2": "dimethylamido", "OiPr": "isopropoxo"}, "about": "Each species is calculated as one uncharged molecule in vacuum, in its lowest form found, whatever its form in a real solid, liquid or vapour. Molecules are chosen to fill series, and some have never been made.", "series": ["Loss of OiPr from M(NMe2)2(OiPr)2 as a radical, in the gas", "Loss of X from Hf(NMe2)2X2 as a radical, in the gas", "Loss of OiPr from Hf(OiPr)2Z2 as a radical, in the gas", "Loss of OiPr from Hf(OiPr)ₙ(NMe2)₄₋ₙ as a radical, in the gas"], "method": {"program": "The DFT code, in Gaussian basis sets, with all electrons and scalar relativity (X2C).", "structures": "Shapes, conformers and spins were searched with the learned potential OrbMol-v2. The lowest few of each spin were then relaxed in PBE0-D3(BJ), which also gave the harmonic vibrations. That used x2c-TZVPPall on C and H, and the energies' basis on other atoms.", "energies": "Single points on those structures, each with a search for lower electronic states, in x2c-TZVPPall (quadruple zeta from K on) with added diffuse functions, and with no counterpoise correction. Open shells are unrestricted, and so is a singlet where that lowers it. Each species has the spin that is lowest in ωB97M-V, which is the main method. ωB97M(2) is a double hybrid. Its second-order term can fail badly for a partly filled d shell, above all in the first row.", "CCSD(T)": "On restricted Hartree–Fock orbitals, in x2c-TZVPPall, plus MP2's change on going to x2c-QZVPPall with added diffuse functions. Hf to Hg instead have cc-pwCVTZ-PP and cc-pwCVQZ-PP, with core potentials. The valence is correlated, with any shells just under it, and the rest is frozen. It isn't extrapolated to a complete basis.", "thermal_terms": "An ideal gas at 1 bar, of rigid rotors with PBE0-D3(BJ)'s unscaled harmonic vibrations. The entropy of modes under about 100 cm⁻¹ is damped by Grimme's formula. Only one conformer counts, so entropies and free energies of floppy molecules are rough. All the methods share these terms, and the spin–orbit shift.", "charges_and_bond_orders": "Intrinsic charges and spin populations come from the DFT code's own form of intrinsic atomic orbitals, and bond orders are Wiberg–Mayer indices in similar orbitals.", "spin_orbit_coupling": "Its shift is that of self-consistent two-component PBE0, in a triple-zeta basis with spin–orbit core potentials on heavy atoms. A light degenerate radical has its first-order lowering instead, and a free F, Cl or Br atom has its hydride's shift plus that lowering (an atom's from the DFT code's built-in PBE atom)."}, "check_against_measurements": "This reaction counts as unchecked, as the check had too few cases like it. On 30 measured transition metals' bond enthalpies (nearly all to F, Cl or methyl, and none of them to Zr or Hf), ωB97M-V is off by a mean of 18 kJ/mol (4.8%), and passes the marks that were set beforehand.", "check_of_the_search": "Of 139 random reactions that were searched again, with 2.5 times the effort and other random starts, 0 of 263 species and 2 of 32 saddles came out over 4 kJ/mol lower. The largest fall in a barrier was 41 kJ/mol (13%). The reaction enthalpies moved by a mean of 0.1 kJ/mol (0.04%). That leaves out 1 whose repeat hadn't ended.", "products_less_reactants": {"enthalpy_at_298_K_kJ_per_mol": {"ωB97M-V": 509.3, "PBE0-D3(BJ)": 485.4, "r²SCAN-D4": 482.1, "ωB97M(2)": 511.5, "CCSD(T)": 518.5}, "agreement": "The 5 values agree on its sign. They span 36 kJ/mol, or 7% of ωB97M-V's.", "its_parts_kJ_per_mol": {"ωB97M-V electronic energy": 518.7, "spin–orbit shift": -0.1, "PBE0-D3(BJ) zero-point energy": -9.1, "heating to 298 K": -0.2}, "PBE0-D3(BJ)_entropy_at_298_K_J_per_mol_K": 183, "ωB97M-V_Gibbs_energy_at_1_bar_kJ_per_mol": {"298 K": 455, "500 K": 415, "700 K": 376}, "D3(BJ)_dispersion's_part_of_PBE0's_value_kJ_per_mol": 18.9}, "the_broken_bond_in_PBE0-D3(BJ)": {"ligand": "OiPr", "distances_Å": {"Hf–O": 1.926}, "bond_order": 0.99, "relaxed_force_constant_N_per_m": 355, "ligand's_intrinsic_charge_e": -0.37, "ligand's_Bader_charge_e": -0.66, "electronic_energy_to_part_the_unrelaxed_fragments_kJ_per_mol": 526, "their_relaxation_afterwards_kJ_per_mol": {"the rest": -27, "the ligand": -5}}, "ceilings_on_the_rate": {"method": "A rough ceiling, as no path was searched: the equilibrium constant, times the rate at which the two products would rejoin if every collision of hard spheres 5 Å across did so, and at most kT/h. A barrier to rejoining, a change of spin or the need to line up makes the real rate lower, perhaps by powers of ten. It's the forward rate alone, in the high-pressure limit, so a small molecule at a reactor's pressure can be far slower, and a surface far faster. The rates aren't checked against measurements, and an error of 10 kJ/mol changes one 8-fold at 300 °C. The methods share their entropies, whose error can be tenfold too, and isn't in the spread.", "200 °C": {"log10_of_the_rate_per_s": {"ωB97M-V": -36.7, "PBE0-D3(BJ)": -34.1, "r²SCAN-D4": -33.7, "ωB97M(2)": -36.9, "CCSD(T)": -37.7}, "spread_across_methods_in_powers_of_ten": 4.0, "in_ωB97M-V": {"set_by": "the products' parting", "ΔH_kJ_per_mol": 508, "log10_of_the_prefactor_of_exp(−ΔH/RT)_per_s": 19.3}}, "300 °C": {"log10_of_the_rate_per_s": {"ωB97M-V": -26.9, "PBE0-D3(BJ)": -24.7, "r²SCAN-D4": -24.4, "ωB97M(2)": -27.1, "CCSD(T)": -27.7}, "spread_across_methods_in_powers_of_ten": 3.3, "in_ωB97M-V": {"set_by": "the products' parting", "ΔH_kJ_per_mol": 506, "log10_of_the_prefactor_of_exp(−ΔH/RT)_per_s": 19.3}}, "400 °C": {"log10_of_the_rate_per_s": {"ωB97M-V": -19.9, "PBE0-D3(BJ)": -18.1, "r²SCAN-D4": -17.8, "ωB97M(2)": -20.1, "CCSD(T)": -20.7}, "spread_across_methods_in_powers_of_ten": 2.8, "in_ωB97M-V": {"set_by": "the products' parting", "ΔH_kJ_per_mol": 505, "log10_of_the_prefactor_of_exp(−ΔH/RT)_per_s": 19.3}}}, "species": [{"species": "Hf(NMe2)2(OiPr)2", "name": "bis(dimethylamido)diisopropoxohafnium", "formula": "C10H26HfN2O2", "spin": "singlet", "starts_relaxed": {"by the learned potential": 48, "by DFT, until clearly higher": 2}, "in_PBE0-D3(BJ)": {"bonds_to_the_centre": [{"ligand": "NMe2", "count": 2, "distances_Å": {"Hf–N": 2.035}, "bond_order": 0.92, "relaxed_force_constant_N_per_m": 303, "ligand's_intrinsic_charge_e": -0.37}, {"ligand": "OiPr", "count": 2, "distances_Å": {"Hf–O": 1.926}, "bond_order": 0.99, "relaxed_force_constant_N_per_m": 355, "ligand's_intrinsic_charge_e": -0.37}], "angles_degrees": {"N–Hf–N": [106], "N–Hf–O": [106, 113], "O–Hf–O": [113]}, "centre's_charge_e": {"intrinsic": 1.47, "Bader": 2.56}, "dipole_moment_D": 0.25, "highest_filled_level_eV": -5.71, "orbital_gap_eV": 5.42, "zero_point_energy_kJ_per_mol": 939.7, "entropy_at_298_K_J_per_mol_K": 695, "strongest_harmonic_infrared_bands_[cm⁻¹,km/mol]": [[1203, 432], [1212, 241], [1227, 201], [2964, 492], [2995, 312]], "atoms_Å": "Hf 0.000 0.000 0.000; C -2.650 1.402 0.906; N -1.739 0.291 1.016; C -2.214 -0.712 1.937; H -2.265 2.149 0.210; H -2.804 1.896 1.877; H -3.640 1.085 0.547; H -2.359 -0.301 2.947; H -1.497 -1.535 2.024; H -3.174 -1.143 1.618; C 1.524 0.280 2.618; N 1.401 -0.480 1.398; C 2.386 -1.528 1.314; H 1.410 -0.358 3.507; H 0.756 1.056 2.675; H 2.503 0.776 2.698; H 2.265 -2.099 0.391; H 2.300 -2.232 2.155; H 3.412 -1.130 1.332; C 1.699 3.464 -0.027; C 1.144 2.776 -1.260; C 2.242 2.351 -2.216; O 0.380 1.666 -0.887; H 2.260 4.361 -0.295; H 2.369 2.785 0.509; H 0.890 3.751 0.647; H 0.478 3.476 -1.783; H 1.818 1.842 -3.083; H 2.929 1.664 -1.715; H 2.813 3.214 -2.565; C 0.149 -3.842 -1.557; C -0.590 -2.573 -1.937; C -2.086 -2.699 -1.716; O -0.081 -1.499 -1.204; H -0.199 -4.689 -2.151; H -0.016 -4.070 -0.501; H 1.221 -3.724 -1.719; H -0.409 -2.371 -3.002; H -2.504 -3.507 -2.320; H -2.293 -2.910 -0.664; H -2.592 -1.770 -1.984"}}, {"species": "Hf(NMe2)2(OiPr)", "name": "bis(dimethylamido)(isopropoxo)hafnium", "formula": "C7H19HfN2O", "spin": "doublet", "⟨S²⟩_in_ωB97M-V": 0.752, "starts_relaxed": {"by the learned potential": 32, "by DFT, until clearly higher": 2}, "in_PBE0-D3(BJ)": {"bonds_to_the_centre": [{"ligand": "NMe2", "count": 2, "distances_Å": {"Hf–N": 2.025}, "bond_order": 1.0, "relaxed_force_constant_N_per_m": 296, "ligand's_intrinsic_charge_e": -0.33}, {"ligand": "OiPr", "count": 1, "distances_Å": {"Hf–O": 1.909}, "bond_order": 1.05, "relaxed_force_constant_N_per_m": 389, "ligand's_intrinsic_charge_e": -0.35}], "angles_degrees": {"N–Hf–N": [123], "N–Hf–O": [117, 120]}, "centre's_charge_e": {"intrinsic": 1.03, "Bader": 1.93}, "centre's_intrinsic_spin_population": 1.05, "dipole_moment_D": 0.3, "highest_filled_level_eV": -4.1, "orbital_gap_eV": 3.08, "zero_point_energy_kJ_per_mol": 682.5, "entropy_at_298_K_J_per_mol_K": 578, "strongest_harmonic_infrared_bands_[cm⁻¹,km/mol]": [[988, 197], [1222, 516], [2975, 454], [3011, 190], [3086, 118]], "atoms_Å": "Hf 0.000 0.000 0.000; C -0.209 0.264 3.028; N -0.105 -0.650 1.915; C -0.091 -2.022 2.355; H -0.221 1.300 2.682; H 0.638 0.156 3.721; H -1.129 0.095 3.605; H -1.001 -2.275 2.917; H 0.768 -2.233 3.007; H -0.036 -2.711 1.507; C 0.509 -2.667 -1.555; N 0.240 -1.252 -1.578; C 0.158 -0.751 -2.930; H -0.287 -3.242 -2.048; H 0.597 -3.038 -0.530; H 1.452 -2.906 -2.067; H 1.096 -0.913 -3.480; H -0.645 -1.242 -3.497; H -0.047 0.324 -2.940; C -1.547 3.783 0.033; C -0.309 3.223 -0.641; C -0.374 3.356 -2.150; O -0.141 1.883 -0.281; H -1.668 4.844 -0.197; H -1.476 3.671 1.116; H -2.435 3.249 -0.310; H 0.568 3.776 -0.279; H -1.241 2.815 -2.538; H -0.462 4.403 -2.446; H 0.526 2.944 -2.610"}}, {"species": "OiPr", "name": "isopropoxyl radical", "formula": "C3H7O", "smiles": "CC(C)[O]", "spin": "doublet", "⟨S²⟩_in_ωB97M-V": 0.754}], "run_times": ["search over shapes, conformers and spins, with the learned potential OrbMol-v2, 3 runs (11 to 41 atoms): 14 to 544 s each on 4 vCPUs (AMD EPYC).", "PBE0-D3(BJ) relaxations and vibrations, in the DFT code, 2 runs (30 to 41 atoms): 937 to 1,074 s each on 16 vCPUs (AMD EPYC).", "single points in four functionals, with PBE0's charges and bond orders, in the DFT code, 2 runs (30 to 41 atoms): 338 to 358 s each on 16 vCPUs (AMD EPYC).", "PBE0-D3(BJ) relaxations and vibrations, in the DFT code (11 atoms): 35 s on 4 vCPUs (AMD EPYC).", "single points in four functionals, with PBE0's charges and bond orders, in the DFT code (11 atoms): 49 s on 4 vCPUs (AMD EPYC).", "PBE0 single points without and with spin–orbit coupling, in the DFT code (41 atoms): 37 s on 16 vCPUs (AMD EPYC).", "CCSD(T) in a triple-zeta basis, and MP2 in a quadruple-zeta one, in the DFT code, 2 runs (30 to 41 atoms): 162 to 181 s each on one H200.", "PBE0 single points without and with spin–orbit coupling, in the DFT code (30 atoms): 347 s on 8 vCPUs (AMD EPYC).", "PBE0 single points without and with spin–orbit coupling, in the DFT code (11 atoms): 33 s on 4 vCPUs (AMD EPYC).", "CCSD(T) in a triple-zeta basis, and MP2 in a quadruple-zeta one, in the DFT code (11 atoms): 95 s on 8 vCPUs (AMD EPYC).", "PBE0-D3(BJ) single points of the two unrelaxed fragments, in the DFT code (30 atoms): 27 s on 16 vCPUs (AMD EPYC)."]}